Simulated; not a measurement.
{"material": "amorphous Ca₀.₈Al₀.₂O₁.₁ on SiGe", "family": "amorphous insulators on silicon, germanium and other cubic channels", "design": {"channel": "SiGe", "host": "Ca", "guest": "Al", "share": 0.2, "nitrogen": 0}, "what": "one periodic stack of amorphous Ca₀.₈Al₀.₂O₁.₁ and SiGe(001), with two interfaces", "formula": "Al12Ca48Ge44O82Si44", "method": "A stack is periodic, with two abrupt interfaces on SiGe(001), and has no native oxide, interlayer, hydrogen or fixed charge. The insulator has just enough extra anions to take the electrons of the faces' cut bonds. The channel is an unstrained, ordered cell of eight atoms, and not a random alloy. The insulator was melted and quenched between the faces by the learned potential PET-MAD, with every mass set to 25 u, under restraints that keep the channel whole, its back bonds free of anions, the anions apart and the film unpolarised. Then r²SCAN relaxed it for up to about eight steps at one k-point, with the channel's inner planes held, and lined up the two sides by the potentials at their atoms. The insulator's edges are medians over 6 cells of the glass alone, which PET-MAD quenched and r²SCAN relaxed. They are from PBE0 with 1/ε∞ of exact exchange, in one snapshot of PET-MAD's zero-point and 300 K vibrations. The channel's edges are HSE06's at r²SCAN's lattice, with the valence edge raised as spin–orbit coupling raises r²SCAN's. The code is our DFT code, but for the channel's lattice and spin–orbit shift and the glass's ε∞, which are VASP's.", "check_against_measurements": {"summary": "This method failed its check, against internal photoemission from one group on 12 channels and photoemission from seven groups on silicon. Between channels, a change in the insulator's conduction edge over the channel's valence edge was 0.68 eV off (root mean square), where 0.5 was allowed and predicting no change gives 0.70. A change of insulator was 0.69 eV off for electrons, against 0.64, and 0.87 for holes, against 0.92. Without silica, both were about twice as far off as predicting no change. Against internal photoemission, the conduction edges of insulators other than silica lay 0.5 eV too low on silicon, on average, and 0.5 eV too high on germanium. Barriers for holes were 0.7 eV too high on average, and Al₂O₃'s and HfO₂'s on silicon 0.9 to 2.3 eV too high. Nine of the alloy channels weren't compared, SiGe among them. The channel's gap, which the barrier for electrons subtracts, is unchecked, as are the density, the permittivity and the bonds.", "properties": {}}, "caveats": ["The potential feels no long-range field, and it sets where the ions near the interface end up, and so the interface's dipole. Melting eight pairs again in r²SCAN moved their mean barriers by up to 0.7 eV, and the standard errors leave that out.", "A stack has a gap if r²SCAN gives it over 0.3 eV at its one k-point. The others are averaged in, and the mean is unsound if they are the majority.", "By our own rule, a cell is partly crystallised if its cations' strongest Bragg peak is over half a perfect crystal's. Glassy ones have 0.15 to 0.4 of it, and some lie between.", "The hybrid's gaps of these glasses can miss those of real films by about 2 eV either way. Silica's is 9.9 eV against a measured 8.9 (Afanas'ev and Stesmans, 2000)."], "this_stack": {"electron_barrier_ev": 1.016, "hole_barrier_ev": 3.576, "r2scan_gap_at_one_k_point_ev": 0.848}, "mean_of_all_stacks": {"electron_barrier_ev": 1.905, "hole_barrier_ev": 2.688, "percent_with_a_gap": 100.0}, "partly_crystallised": false, "strongest_bragg_peak_of_the_cations": 0.177, "mean_atom_of_the_channel_faces": {"bonds_to_insulator_anions": 2.125, "bonds_to_insulator_cations": 0.0, "bonds_along_the_face": 0.0, "share_with_under_four_bonds": 0.0}, "largest_force_left_ev_angstrom": 0.079, "quench_ps": 14.1, "structure_from_learned_potential": {"lattice_angstrom": [[11.106, 0.0, 0.0], [0.0, 11.106, 0.0], [0.0, 0.0, 33.173]], "sites_fractional": [["Si", 0.9773, 0.9715, 0.4192], ["Ge", 0.2721, 0.2938, 0.4165], ["Si", 0.0278, 0.5376, 0.4151], ["Ge", 0.2374, 0.7512, 0.4099], ["Si", 0.5433, 0.0058, 0.4509], ["Ge", 0.7313, 0.2299, 0.4222], ["Si", 0.4947, 0.4797, 0.4255], ["Ge", 0.7589, 0.7638, 0.4152], ["Si", 0.1275, 0.3945, 0.3744], ["Ge", 0.3904, 0.119, 0.3844], ["Si", 0.1135, 0.8827, 0.3715], ["Ge", 0.3917, 0.6225, 0.3796], ["Si", 0.6143, 0.3676, 0.3787], ["Ge", 0.8822, 0.1268, 0.38], ["Si", 0.6048, 0.8908, 0.3843], ["Ge", 0.878, 0.6272, 0.3737], ["Si", 0.0061, 0.2537, 0.3367], ["Ge", 0.2522, 0.0113, 0.3363], ["Si", 0.0009, 0.7501, 0.3321], ["Ge", 0.257, 0.5101, 0.3338], ["Si", 0.4971, 0.2447, 0.336], ["Ge", 0.7439, 0.0024, 0.3382], ["Si", 0.5065, 0.7556, 0.3375], ["Ge", 0.7432, 0.4956, 0.3363], ["Si", 0.1223, 0.125, 0.2929], ["Ge", 0.3778, 0.375, 0.2929], ["Si", 0.1223, 0.625, 0.2929], ["Ge", 0.3778, 0.875, 0.2929], ["Si", 0.6223, 0.125, 0.2929], ["Ge", 0.8778, 0.375, 0.2929], ["Si", 0.6223, 0.625, 0.2929], ["Ge", 0.8778, 0.875, 0.2929], ["Si", 0.0027, 0.0, 0.2511], ["Ge", 0.2472, 0.25, 0.2511], ["Si", 0.0027, 0.5, 0.2511], ["Ge", 0.2472, 0.75, 0.2511], ["Si", 0.5027, 0.0, 0.2511], ["Ge", 0.7472, 0.25, 0.2511], ["Si", 0.5027, 0.5, 0.2511], ["Ge", 0.7472, 0.75, 0.2511], ["Si", 0.1223, 0.375, 0.2092], ["Ge", 0.3778, 0.125, 0.2092], ["Si", 0.1223, 0.875, 0.2092], ["Ge", 0.3778, 0.625, 0.2092], ["Si", 0.6223, 0.375, 0.2092], ["Ge", 0.8778, 0.125, 0.2092], ["Si", 0.6223, 0.875, 0.2092], ["Ge", 0.8778, 0.625, 0.2092], ["Si", 0.0027, 0.25, 0.1674], ["Ge", 0.2472, 0.0, 0.1674], ["Si", 0.0027, 0.75, 0.1674], ["Ge", 0.2472, 0.5, 0.1674], ["Si", 0.5027, 0.25, 0.1674], ["Ge", 0.7472, 0.0, 0.1674], ["Si", 0.5027, 0.75, 0.1674], ["Ge", 0.7472, 0.5, 0.1674], ["Si", 0.1223, 0.125, 0.1255], ["Ge", 0.3778, 0.375, 0.1255], ["Si", 0.1223, 0.625, 0.1255], ["Ge", 0.3778, 0.875, 0.1255], ["Si", 0.6223, 0.125, 0.1255], ["Ge", 0.8778, 0.375, 0.1255], ["Si", 0.6223, 0.625, 0.1255], ["Ge", 0.8778, 0.875, 0.1255], ["Si", 0.0042, 0.0, 0.0812], ["Ge", 0.2485, 0.2517, 0.0838], ["Si", 0.0055, 0.4982, 0.0839], ["Ge", 0.2499, 0.7505, 0.0808], ["Si", 0.5053, 0.9971, 0.0845], ["Ge", 0.7585, 0.2432, 0.0843], ["Si", 0.5051, 0.4992, 0.0814], ["Ge", 0.7566, 0.743, 0.0859], ["Si", 0.1266, 0.3759, 0.0401], ["Ge", 0.3903, 0.1341, 0.0451], ["Si", 0.1244, 0.8775, 0.0381], ["Ge", 0.3909, 0.6372, 0.0358], ["Si", 0.6403, 0.3713, 0.0445], ["Ge", 0.8974, 0.1375, 0.0367], ["Si", 0.6365, 0.875, 0.0455], ["Ge", 0.909, 0.6479, 0.0443], ["Si", 0.0483, 0.2365, 0.991], ["Ge", 0.2579, 0.0202, 0.0024], ["Si", 0.0492, 0.7652, 0.9822], ["Ge", 0.2357, 0.5222, 0.9984], ["Si", 0.5312, 0.2369, 0.0036], ["Ge", 0.7364, 0.0276, 0.0035], ["Si", 0.5712, 0.7252, 0.9997], ["Ge", 0.7742, 0.5115, 0.0095], ["O", 0.7154, 0.2571, 0.8908], ["Ca", 0.069, 0.3827, 0.5011], ["Ca", 0.5448, 0.0426, 0.5441], ["O", 0.8627, 0.9034, 0.6178], ["O", 0.5037, 0.3617, 0.6492], ["Ca", 0.0473, 0.9268, 0.8156], ["Al", 0.5623, 0.3332, 0.7781], ["Al", 0.7121, 0.5586, 0.7663], ["Ca", 0.0043, 0.213, 0.8812], ["O", 0.3901, 0.3869, 0.4424], ["O", 0.1664, 0.792, 0.6588], ["O", 0.9304, 0.2968, 0.8242], ["O", 0.6085, 0.2291, 0.8152], ["Ca", 0.3917, 0.2882, 0.5158], ["O", 0.477, 0.3087, 0.9661], ["Ca", 0.4904, 0.7975, 0.6016], ["O", 0.3484, 0.6228, 0.6331], ["Ca", 0.8041, 0.8883, 0.5027], ["Ca", 0.1146, 0.7884, 0.7271], ["O", 0.3074, 0.7013, 0.7232], ["O", 0.2995, 0.615, 0.8259], ["O", 0.7607, 0.8784, 0.729], ["Al", 0.2291, 0.0125, 0.5619], ["O", 0.2556, 0.485, 0.9463], ["Ca", 0.5903, 0.6982, 0.5058], ["Ca", 0.3685, 0.8311, 0.8327], ["O", 0.1767, 0.8181, 0.8569], ["O", 0.088, 0.9723, 0.7519], ["O", 0.2639, 0.4193, 0.6999], ["Ca", 0.6208, 0.7173, 0.8692], ["O", 0.4161, 0.8512, 0.6659], ["O", 0.2909, 0.3953, 0.5633], ["Ca", 0.3208, 0.4216, 0.6331], ["O", 0.4504, 0.2918, 0.8769], ["O", 0.2809, 0.1441, 0.6912], ["Ca", 0.3073, 0.2869, 0.9291], ["O", 0.6332, 0.5935, 0.997], ["O", 0.4982, 0.9716, 0.7351], ["O", 0.7544, 0.7075, 0.4655], ["Ca", 0.7981, 0.7037, 0.6912], ["O", 0.8373, 0.5295, 0.5448], ["Al", 0.9558, 0.3501, 0.7755], ["Ca", 0.29, 0.9981, 0.645], ["Ca", 0.3014, 0.016, 0.7427], ["Ca", 0.1247, 0.2771, 0.6944], ["O", 0.6122, 0.1223, 0.9866], ["O", 0.1789, 0.8814, 0.5383], ["O", 0.0803, 0.6083, 0.8808], ["O", 0.9122, 0.7571, 0.9613], ["O", 0.3544, 0.0225, 0.8078], ["O", 0.8415, 0.4634, 0.7622], ["Ca", 0.5016, 0.77, 0.7378], ["O", 0.5836, 0.9008, 0.4837], ["O", 0.7823, 0.8113, 0.8928], ["O", 0.4357, 0.7874, 0.8922], ["O", 0.1058, 0.6255, 0.9835], ["O", 0.7805, 0.3063, 0.4653], ["Ca", 0.0466, 0.8363, 0.5969], ["O", 0.6453, 0.7435, 0.6458], ["Ca", 0.2666, 0.5129, 0.7583], ["O", 0.0205, 0.2971, 0.9479], ["Ca", 0.7731, 0.2309, 0.5261], ["O", 0.4028, 0.3518, 0.7819], ["O", 0.265, 0.8281, 0.4555], ["Al", 0.312, 0.7332, 0.6695], ["O", 0.0678, 0.4641, 0.7732], ["O", 0.814, 0.6765, 0.7829], ["O", 0.9362, 0.7702, 0.5365], ["O", 0.9826, 0.6422, 0.7155], ["Ca", 0.5607, 0.0256, 0.7957], ["Ca", 0.7865, 0.012, 0.8729], ["O", 0.036, 0.991, 0.4629], ["O", 0.1251, 0.8239, 0.9443], ["Ca", 0.3228, 0.2068, 0.83], ["O", 0.1535, 0.1353, 0.9801], ["Ca", 0.2723, 0.5935, 0.5604], ["Ca", 0.9206, 0.1102, 0.6013], ["Ca", 0.4232, 0.2866, 0.7062], ["Ca", 0.0121, 0.4993, 0.9365], ["O", 0.9674, 0.4791, 0.454], ["O", 0.0905, 0.3749, 0.6357], ["Ca", 0.7852, 0.3461, 0.6951], ["Ca", 0.8996, 0.4096, 0.6048], ["O", 0.7839, 0.5202, 0.6514], ["Ca", 0.2671, 0.6911, 0.9166], ["O", 0.2004, 0.1855, 0.882], ["O", 0.13, 0.0486, 0.6027], ["O", 0.6042, 0.812, 0.8014], ["O", 0.3743, 0.9682, 0.5789], ["Al", 0.9698, 0.619, 0.548], ["O", 0.1983, 0.2675, 0.4632], ["O", 0.807, 0.2446, 0.6349], ["O", 0.7714, 0.9751, 0.954], ["O", 0.0611, 0.7016, 0.7939], ["O", 0.5684, 0.5323, 0.463], ["O", 0.948, 0.248, 0.7346], ["O", 0.9966, 0.6296, 0.6015], ["Ca", 0.7797, 0.506, 0.4759], ["O", 0.6142, 0.0134, 0.6143], ["O", 0.6715, 0.8174, 0.5605], ["O", 0.7788, 0.0421, 0.5514], ["Al", 0.151, 0.6651, 0.8366], ["Ca", 0.4554, 0.4792, 0.8439], ["O", 0.4283, 0.0583, 0.4771], ["Al", 0.7335, 0.9371, 0.5897], ["O", 0.8359, 0.9465, 0.8047], ["Al", 0.9648, 0.5941, 0.7663], ["O", 0.119, 0.6466, 0.4299], ["O", 0.5776, 0.0459, 0.8714], ["Ca", 0.9867, 0.7927, 0.8932], ["O", 0.2476, 0.1413, 0.5334], ["Al", 0.7549, 0.829, 0.7804], ["Ca", 0.2201, 0.0683, 0.4697], ["O", 0.102, 0.5804, 0.5232], ["Ca", 0.1507, 0.2599, 0.5808], ["O", 0.8198, 0.472, 0.9602], ["Al", 0.5825, 0.2041, 0.8682], ["O", 0.6359, 0.6146, 0.725], ["Ca", 0.5096, 0.9495, 0.9275], ["O", 0.6506, 0.108, 0.4492], ["O", 0.9908, 0.0061, 0.8785], ["O", 0.4273, 0.7029, 0.5426], ["Ca", 0.0843, 0.7784, 0.4887], ["O", 0.8669, 0.8798, 0.4315], ["Ca", 0.1804, 0.9971, 0.9077], ["Ca", 0.6106, 0.935, 0.6776], ["O", 0.6226, 0.5225, 0.8789], ["Ca", 0.6396, 0.4075, 0.9327], ["Ca", 0.3672, 0.8597, 0.5102], ["Al", 0.7731, 0.8202, 0.9451], ["O", 0.6152, 0.4756, 0.797], ["Ca", 0.5813, 0.5493, 0.6618], ["Ca", 0.7822, 0.6805, 0.5988], ["O", 0.5743, 0.2356, 0.5476], ["O", 0.3325, 0.9901, 0.9562], ["Ca", 0.7554, 0.3905, 0.842], ["O", 0.9651, 0.2735, 0.5544], ["Ca", 0.6132, 0.2288, 0.6146], ["Ca", 0.9004, 0.0444, 0.7443], ["O", 0.6177, 0.7854, 0.9567], ["O", 0.6164, 0.2984, 0.7309], ["Ca", 0.0816, 0.5699, 0.6595]]}, "structure_after_r2scan": {"lattice_angstrom": [[11.106, 0.0, 0.0], [0.0, 11.106, 0.0], [0.0, 0.0, 33.173]], "sites_fractional": [["Si", 0.9793, 0.9641, 0.4184], ["Ge", 0.2743, 0.2842, 0.4152], ["Si", 0.0275, 0.5256, 0.4134], ["Ge", 0.2327, 0.7403, 0.4092], ["Si", 0.5529, 0.9808, 0.4508], ["Ge", 0.7266, 0.2142, 0.4215], ["Si", 0.4953, 0.471, 0.4233], ["Ge", 0.7648, 0.7542, 0.4155], ["Si", 0.1298, 0.3852, 0.3738], ["Ge", 0.3917, 0.1132, 0.3825], ["Si", 0.1145, 0.875, 0.3709], ["Ge", 0.3909, 0.6179, 0.3796], ["Si", 0.6133, 0.3562, 0.3779], ["Ge", 0.8831, 0.1212, 0.3802], ["Si", 0.6097, 0.8793, 0.3857], ["Ge", 0.8783, 0.6195, 0.3729], ["Si", 0.0039, 0.2504, 0.3361], ["Ge", 0.25, 0.0083, 0.3355], ["Si", 0.998, 0.7465, 0.3316], ["Ge", 0.2554, 0.5066, 0.3335], ["Si", 0.4921, 0.2417, 0.3344], ["Ge", 0.7429, 0.9982, 0.3384], ["Si", 0.5044, 0.7533, 0.3375], ["Ge", 0.7405, 0.4902, 0.3359], ["Si", 0.1223, 0.125, 0.2929], ["Ge", 0.3778, 0.375, 0.2929], ["Si", 0.1223, 0.625, 0.2929], ["Ge", 0.3778, 0.875, 0.2929], ["Si", 0.6223, 0.125, 0.2929], ["Ge", 0.8778, 0.375, 0.2929], ["Si", 0.6223, 0.625, 0.2929], ["Ge", 0.8778, 0.875, 0.2929], ["Si", 0.0027, 0.0, 0.2511], ["Ge", 0.2472, 0.25, 0.2511], ["Si", 0.0027, 0.5, 0.2511], ["Ge", 0.2472, 0.75, 0.2511], ["Si", 0.5027, 0.0, 0.2511], ["Ge", 0.7472, 0.25, 0.2511], ["Si", 0.5027, 0.5, 0.2511], ["Ge", 0.7472, 0.75, 0.2511], ["Si", 0.1223, 0.375, 0.2092], ["Ge", 0.3778, 0.125, 0.2092], ["Si", 0.1223, 0.875, 0.2092], ["Ge", 0.3778, 0.625, 0.2092], ["Si", 0.6223, 0.375, 0.2092], ["Ge", 0.8778, 0.125, 0.2092], ["Si", 0.6223, 0.875, 0.2092], ["Ge", 0.8778, 0.625, 0.2092], ["Si", 0.0027, 0.25, 0.1674], ["Ge", 0.2472, 0.0, 0.1674], ["Si", 0.0027, 0.75, 0.1674], ["Ge", 0.2472, 0.5, 0.1674], ["Si", 0.5027, 0.25, 0.1674], ["Ge", 0.7472, 0.0, 0.1674], ["Si", 0.5027, 0.75, 0.1674], ["Ge", 0.7472, 0.5, 0.1674], ["Si", 0.1223, 0.125, 0.1255], ["Ge", 0.3778, 0.375, 0.1255], ["Si", 0.1223, 0.625, 0.1255], ["Ge", 0.3778, 0.875, 0.1255], ["Si", 0.6223, 0.125, 0.1255], ["Ge", 0.8778, 0.375, 0.1255], ["Si", 0.6223, 0.625, 0.1255], ["Ge", 0.8778, 0.875, 0.1255], ["Si", 0.0023, 0.9994, 0.0812], ["Ge", 0.246, 0.2519, 0.0839], ["Si", 0.001, 0.5013, 0.0843], ["Ge", 0.2471, 0.7514, 0.0801], ["Si", 0.5024, 0.9984, 0.0848], ["Ge", 0.7548, 0.2453, 0.0843], ["Si", 0.5024, 0.5003, 0.0815], ["Ge", 0.7547, 0.7446, 0.0851], ["Si", 0.1169, 0.3744, 0.0412], ["Ge", 0.3844, 0.1309, 0.0448], ["Si", 0.1194, 0.8764, 0.0365], ["Ge", 0.3825, 0.6324, 0.0345], ["Si", 0.6329, 0.3703, 0.044], ["Ge", 0.8884, 0.1329, 0.0372], ["Si", 0.6296, 0.8743, 0.0451], ["Ge", 0.9034, 0.6448, 0.0422], ["Si", 0.0335, 0.2352, 0.9929], ["Ge", 0.2486, 0.0233, 0.001], ["Si", 0.0363, 0.7578, 0.9832], ["Ge", 0.2268, 0.512, 0.9981], ["Si", 0.5233, 0.2346, 0.0038], ["Ge", 0.7287, 0.0242, 0.0026], ["Si", 0.5605, 0.7232, 0.0005], ["Ge", 0.7651, 0.5077, 0.0082], ["O", 0.6974, 0.238, 0.8883], ["Ca", 0.069, 0.3696, 0.4995], ["Ca", 0.5308, 0.025, 0.5431], ["O", 0.8497, 0.8879, 0.6189], ["O", 0.4785, 0.3423, 0.6461], ["Ca", 0.0179, 0.9006, 0.8152], ["Al", 0.5403, 0.3086, 0.7762], ["Al", 0.6879, 0.5338, 0.7657], ["Ca", 0.9858, 0.1961, 0.8821], ["O", 0.3886, 0.3815, 0.4405], ["O", 0.147, 0.7975, 0.6604], ["O", 0.9102, 0.274, 0.8231], ["O", 0.586, 0.2027, 0.8128], ["Ca", 0.3782, 0.2734, 0.5139], ["O", 0.4669, 0.3015, 0.9654], ["Ca", 0.4796, 0.7794, 0.6005], ["O", 0.2812, 0.6002, 0.6309], ["Ca", 0.7955, 0.8771, 0.503], ["Ca", 0.0889, 0.7687, 0.7263], ["O", 0.2785, 0.6765, 0.7212], ["O", 0.277, 0.5913, 0.8249], ["O", 0.732, 0.8578, 0.7291], ["Al", 0.2235, 0.984, 0.5602], ["O", 0.2412, 0.4655, 0.9467], ["Ca", 0.5989, 0.6713, 0.5096], ["Ca", 0.3467, 0.8048, 0.8325], ["O", 0.1533, 0.7959, 0.8548], ["O", 0.0613, 0.9511, 0.7525], ["O", 0.2404, 0.3977, 0.6971], ["Ca", 0.5975, 0.702, 0.8747], ["O", 0.3993, 0.8178, 0.6638], ["O", 0.2622, 0.3783, 0.5583], ["Ca", 0.2947, 0.3992, 0.6293], ["O", 0.432, 0.2696, 0.8756], ["O", 0.259, 0.1221, 0.691], ["Ca", 0.2932, 0.2601, 0.9315], ["O", 0.6286, 0.5959, 0.9964], ["O", 0.4662, 0.9456, 0.7355], ["O", 0.7589, 0.6957, 0.4654], ["Ca", 0.7763, 0.6805, 0.6936], ["O", 0.8132, 0.5281, 0.5432], ["Al", 0.9336, 0.3247, 0.7742], ["Ca", 0.2705, 0.9733, 0.6454], ["Ca", 0.2724, 0.9994, 0.7446], ["Ca", 0.1024, 0.2534, 0.6929], ["O", 0.6082, 0.1236, 0.9864], ["O", 0.18, 0.846, 0.5393], ["O", 0.0611, 0.5895, 0.8817], ["O", 0.8985, 0.7531, 0.9614], ["O", 0.3283, 0.9994, 0.8098], ["O", 0.8197, 0.4401, 0.7618], ["Ca", 0.4727, 0.7437, 0.7364], ["O", 0.5862, 0.8766, 0.4852], ["O", 0.7647, 0.7982, 0.8935], ["O", 0.4085, 0.7748, 0.8938], ["O", 0.1022, 0.6205, 0.9806], ["O", 0.7707, 0.2951, 0.4642], ["Ca", 0.0332, 0.8196, 0.5978], ["O", 0.6277, 0.7179, 0.6468], ["Ca", 0.2427, 0.4887, 0.7567], ["O", 0.9964, 0.2838, 0.9487], ["Ca", 0.7563, 0.211, 0.5233], ["O", 0.3804, 0.3259, 0.7794], ["O", 0.2562, 0.8183, 0.455], ["Al", 0.2818, 0.7143, 0.6681], ["O", 0.0463, 0.4365, 0.7697], ["O", 0.7899, 0.6546, 0.7791], ["O", 0.9277, 0.7635, 0.5372], ["O", 0.9644, 0.6176, 0.7138], ["Ca", 0.5347, 0.9991, 0.7964], ["Ca", 0.7686, 0.9966, 0.873], ["O", 0.0394, 0.9882, 0.4618], ["O", 0.1099, 0.8165, 0.9437], ["Ca", 0.3011, 0.1879, 0.8303], ["O", 0.148, 0.1456, 0.9829], ["Ca", 0.2521, 0.5832, 0.558], ["Ca", 0.9059, 0.0948, 0.6], ["Ca", 0.3998, 0.2677, 0.704], ["Ca", 0.9991, 0.4848, 0.9383], ["O", 0.9672, 0.4609, 0.4514], ["O", 0.0713, 0.3449, 0.6328], ["Ca", 0.7695, 0.3214, 0.6938], ["Ca", 0.8837, 0.3919, 0.6022], ["O", 0.7695, 0.4969, 0.6521], ["Ca", 0.2425, 0.6702, 0.9184], ["O", 0.1804, 0.171, 0.8819], ["O", 0.1187, 0.0255, 0.5991], ["O", 0.5768, 0.7862, 0.8013], ["O", 0.3674, 0.9459, 0.5792], ["Al", 0.9515, 0.6094, 0.5469], ["O", 0.2062, 0.2541, 0.4631], ["O", 0.7893, 0.2277, 0.6325], ["O", 0.7601, 0.9705, 0.9527], ["O", 0.0368, 0.6727, 0.7935], ["O", 0.5697, 0.5228, 0.4609], ["O", 0.9245, 0.2231, 0.7331], ["O", 0.979, 0.6099, 0.6007], ["Ca", 0.7798, 0.4927, 0.4725], ["O", 0.5998, 0.9946, 0.6162], ["O", 0.6606, 0.8, 0.5629], ["O", 0.7627, 0.0263, 0.5526], ["Al", 0.1288, 0.642, 0.8364], ["Ca", 0.4359, 0.4573, 0.8438], ["O", 0.4332, 0.0328, 0.4743], ["Al", 0.72, 0.9215, 0.5912], ["O", 0.8081, 0.9227, 0.8045], ["Al", 0.944, 0.5678, 0.7644], ["O", 0.1163, 0.6353, 0.4296], ["O", 0.5598, 0.0257, 0.8707], ["Ca", 0.969, 0.7763, 0.8947], ["O", 0.2464, 0.1123, 0.5312], ["Al", 0.7268, 0.8052, 0.7804], ["Ca", 0.2283, 0.0518, 0.4655], ["O", 0.0812, 0.5674, 0.5214], ["Ca", 0.1344, 0.2314, 0.5766], ["O", 0.8044, 0.4679, 0.9581], ["Al", 0.5638, 0.1836, 0.8665], ["O", 0.6095, 0.5889, 0.7248], ["Ca", 0.4876, 0.9396, 0.9274], ["O", 0.6607, 0.0851, 0.4516], ["O", 0.9741, 0.9885, 0.8763], ["O", 0.4247, 0.6759, 0.5425], ["Ca", 0.0742, 0.7677, 0.4877], ["O", 0.8721, 0.8702, 0.4323], ["Ca", 0.1697, 0.9758, 0.9023], ["Ca", 0.5861, 0.9105, 0.6784], ["O", 0.6017, 0.5052, 0.8783], ["Ca", 0.6294, 0.3888, 0.9322], ["Ca", 0.3681, 0.8322, 0.5077], ["Al", 0.7585, 0.8147, 0.9456], ["O", 0.5937, 0.4488, 0.7965], ["Ca", 0.5708, 0.5209, 0.6618], ["Ca", 0.7703, 0.6645, 0.601], ["O", 0.5588, 0.2183, 0.5468], ["O", 0.3147, 0.0072, 0.9521], ["Ca", 0.7371, 0.3713, 0.8408], ["O", 0.9486, 0.2568, 0.552], ["Ca", 0.595, 0.2086, 0.6137], ["Ca", 0.8728, 0.0222, 0.7448], ["O", 0.6007, 0.7825, 0.9561], ["O", 0.5944, 0.2807, 0.7283], ["Ca", 0.0693, 0.5422, 0.6577]]}, "definitions": "The barrier for holes is the channel's valence edge less the insulator's, and that for electrons is the insulator's conduction edge less the channel's. By our own rule, the glass's valence edge passes over one filled level for every 20 anions, which in oxides usually puts it 0.2 to 0.7 eV under the highest, and with nitrogen can put it further. Its conduction edge passes over up to as many empty levels that are spread over fewer than ten atoms.", "run_times": ["r²SCAN and HSE06 on the channel's crystal in our DFT code (8 atoms): 40 s on 16 vCPUs (AMD EPYC).", "melt, quench and vibrations of the glass with PET-MAD, 6 runs (105 atoms): 868 to 1,106 s each on 4 vCPUs (Intel Xeon).", "r²SCAN relaxation of the glass in our DFT code, 6 runs (105 atoms): 165 to 1,285 s each on 16 vCPUs (AMD EPYC, Intel Xeon).", "levels of the glass in our DFT code, once with HSE06 and twice with dielectric-dependent PBE0, 6 runs (105 atoms): 222 to 807 s each on 16 vCPUs (AMD EPYC, Intel Xeon).", "melt and quench of the insulator on the channel with PET-MAD, 10 runs (230 atoms): 510 to 1,354 s each on 16 vCPUs (AMD EPYC, Intel Xeon).", "r²SCAN relaxation of the stack in our DFT code, 10 runs (230 atoms): 364 to 640 s each on 16 vCPUs (Intel Xeon)."]}